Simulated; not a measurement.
{"formula": "BaRh2Sn2", "space_group": "P2_1/c", "property": "electric field gradients and quadrupole couplings", "method": {"name": "r²SCAN", "program": "dft", "known_error": "In our tests on 74 crystals, 83 quadrupole couplings of various elements lay typically 10% from the measured ones, and within 25% four times in five, though small ones can be far off."}, "notes": ["The gradients are for atoms at rest. Vzz is the tensor's principal value of largest size. A coupling is the size of eQVzz/h, for the isotope's tabulated quadrupole moment Q (Stone, IAEA, INDC(NDS)-0833, 2021). A site's number counts its element's sites in the structure's order.", "Spin–orbit coupling is left out, which can move the gradients at and beside Sn. In our tests it moved some heavy elements' by next to nothing, and Bi's in Bi₂Se₃ by over half."], "caution": "Some of these results are doubtful; see the notes after them.", "values": {"sites": {"Ba": {"Vzz_1e21_V_per_m2": 9.06, "asymmetry": 0.91, "Vzz_axis": "at 70° to its shortest bond (to Rh)", "isotope": "137Ba", "quadrupole_coupling_size_MHz": 51.7, "highest_NQR_line_MHz": 29.2}, "Rh1": {"Vzz_1e21_V_per_m2": 6.43, "asymmetry": 0.7}, "Rh2": {"Vzz_1e21_V_per_m2": -2.58, "asymmetry": 0.71}, "Sn1": {"Vzz_1e21_V_per_m2": 16.4, "asymmetry": 0.94}, "Sn2": {"Vzz_1e21_V_per_m2": 26.5, "asymmetry": 0.53}}}, "structure": {"cell": {"a": 9.016, "b": 6.7, "c": 8.512, "beta": 96.54}, "sites": [["Ba", "4e", 0.2318, 0.1046, 0.4945], ["Rh", "4e", 0.1557, 0.662, 0.6627], ["Rh", "4e", 0.3651, 0.5979, 0.3953], ["Sn", "4e", 0.0716, 0.5821, 0.359], ["Sn", "4e", 0.4456, 0.6509, 0.6931]], "relaxed_in": "r²SCAN", "starting_structure": "a calculated one from the Open Quantum Materials Database"}, "ground_state": {"method": "r²SCAN", "program": "dft", "energy_above_hull_meV_per_atom": 6, "magnetic_order": "none"}, "notes_on_the_results": {"notes": ["At Rh1, Rh2, Sn1 and Sn2, a coarser mesh of k-points may change the gradient by up to a quarter, or by 0.04 × 10²¹ V/m² where it is small.", "Where the asymmetry is near 1, Vzz's sign and axis say little.", "The remaining notes are on the crystal's structure and ground state.", "The crystal lies 6 meV per atom above another structure of this formula, one built by analogy with a form of BaRh₂Ge₂, in space group I4/mmm."]}, "run_times": {"this_property": ["r²SCAN single point with electric field gradients, 2 runs (20 atoms): 29 s (180 k-points) and 57 s (360 k-points) on 16 vCPUs (Intel Xeon)."]}}